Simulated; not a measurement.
{"material": "amorphous SiO₂/largely crystalline HfO₂ with an oxide layer of 75% Te and 25% Dy", "family": "dipole layers between amorphous silica and largely crystalline hafnia", "design": {"dopant": "Te", "codopant": "Dy", "share": 25}, "added_cations_1e14_per_cm2": {"Dy": 1.81, "Te": 5.44}, "method": "Learned potentials made this structure. NEP89 quenched the two films, and PET-MAD relaxed them, and then, with every mass set to 25 u, melted the middle of the stack at 5000 K, held it at 3200 K for 4.5 ps, cooled it to 1400 K in 9 ps and then to 100 K, and relaxed it. r²SCAN in our DFT code at 500 eV (PAW, Γ point, dipole correction) then relaxed it for up to 12 steps, towards 0.12 eV/Å. Atoms tagged 0 stayed where the potentials put them, and those tagged 2 moved as one body. The undoped stacks' and crystalline oxides' values were calculated beforehand in our DFT code, with the same PAW files. A threshold shift is the vacuum step of a blank, which is the same stack with a layer of HfO₂, less this stack's. The learned potential is poor for open 4f shells, so it melted Y in place of Dy, and only the DFT relaxation tells the two apart. There Dy is trivalent, with its 4f electrons held in the core, so their levels are left out of the gap.", "check_against_measurements": "This method missed its check: for six elements, differences between mean shifts were 0.32 V off, where 0.25 was allowed and predicting no change gives 0.44. That supports a large change's direction, and not its size. The other quantities are unchecked. Measured with Dy alone, in other stacks: about −0.25 V from a 1 nm cap, of which an unknown share reached the interface (Van Elshocht et al., Journal of Vacuum Science and Technology B 27, 209, 2009). No measured shift was compared for Te.", "limits": "There is no silicon channel, gate metal or fixed charge, and the layer was put at the interface by hand. The potentials have no explicit long-range electrostatics. PET-MAD's energies favour large dipoles more than r²SCAN's do, so it probably exaggerates differences between layers. The slab's free faces can set its gap. The melt's height is fixed by an assumed volume for each oxide, which the added thickness mostly repeats.", "note": "This is one small glass. Its step scatters from glass to glass by 0.6 to 1.2 V, depending on the layer, so only the mean of many is a prediction. A state's shares are as our DFT code divides it among the atoms, and another division would give other shares.", "caution": "Some of these results are doubtful; see the notes after them.", "zero_of_the_shifts": "The blank only adds HfO₂ to HfO₂, which should shift nothing, yet its vacuum step lies 0.26 ± 0.05 V from that of the stack with no layer, for an unknown cause. So the zero of these shifts is unsure by about that much, and those from the blank were mostly more negative than the measured ones.", "threshold_shift_of_all_cells_V": {"mean": -0.775, "standard_error": 0.076, "cells": 127, "mean_from_the_stack_with_no_layer": -0.503}, "r2SCAN": {"vacuum_step_hafnia_less_silica_eV": -1.319, "slab_gap_eV": 3.496, "highest_filled_state_shares": {"O": 0.72, "Si": 0.01, "Hf": 0.01, "Te": 0.25, "Dy": 0.01}, "lowest_empty_state_shares": {"O": 0.47, "Si": 0.02, "Hf": 0.05, "Te": 0.46, "Dy": 0.01}, "threshold_shift_V": -0.201, "largest_force_left_eV_per_angstrom": 0.114, "dopants": {"Dy": {"effective_coordination_number": 6.11, "oxygen_bond_angstrom": 2.31, "share_of_its_oxygens_on_Si": 0.15, "share_of_its_oxygens_on_Hf": 0.69}, "Te": {"effective_coordination_number": 3.37, "oxygen_bond_angstrom": 1.938, "share_of_its_oxygens_on_Si": 0.21, "share_of_its_oxygens_on_Hf": 0.53}}, "Si_O_Si_bridges": 45, "oxygens_on_one_Si": 6, "O_O_bonds": 0}, "structure_from_the_learned_potentials": {"cell_angstrom": [10.5, 10.5, 30.0], "elements": "O Si O Si O O O Si O O Si Si O O Si Si O Si O Si O O O O O O Si O O Si Si O Si O O O O O O O O O Si O Si Si Si Si O O O O O O O O Si Si O O O O Si Si O O Si O O O O Si O O Hf O Hf O O O O O O O Hf Hf O Hf O O O O O O O O O O O Hf O Hf O O O Hf Hf O Hf O Hf O O O O Hf O O O O O Hf Hf Hf O Hf O Hf O O O O O Hf Hf O Hf Hf Hf O Hf O Hf O O Te O O Dy O Te O O Te O Te O O Dy O Te O O Te O O O", "tags": "10011010111001110001011000111001110010000001100101111000100010110011111012112111111111122212211122222221211122212221212122211111222121122221112211111111111111111111111", "positions_angstrom": [[7.414, 10.228, 10.674], [8.084, 5.656, 6.747], [2.458, 1.23, 7.943], [0.849, 1.484, 12.084], [4.102, 6.206, 10.105], [4.621, 7.228, 5.652], [2.594, 3.043, 9.95], [8.967, 0.831, 7.331], [3.827, 6.924, 12.699], [6.043, 8.061, 10.636], [3.037, 3.357, 11.466], [7.81, 8.662, 6.948], [7.625, 8.585, 8.581], [8.253, 6.684, 10.7], [3.094, 6.318, 11.384], [6.617, 9.228, 9.671], [8.011, 5.58, 8.375], [2.859, 3.557, 5.914], [8.404, 7.239, 6.42], [7.096, 7.277, 11.615], [5.014, 1.647, 7.389], [7.854, 8.388, 12.531], [9.052, 4.389, 13.393], [6.356, 9.006, 6.316], [0.539, 3.223, 8.111], [4.599, 8.04, 8.115], [6.032, 2.475, 11.483], [9.434, 4.5, 10.558], [9.795, 0.878, 15.716], [5.016, 5.669, 6.066], [3.93, 6.607, 8.541], [9.797, 9.52, 11.031], [1.24, 7.394, 9.376], [2.573, 4.858, 11.812], [9.648, 1.973, 6.382], [4.716, 5.544, 7.644], [1.05, 0.804, 10.606], [10.43, 6.488, 9.099], [6.643, 5.344, 5.982], [5.637, 10.237, 8.905], [2.336, 6.854, 8.299], [2.965, 3.714, 7.525], [6.07, 1.26, 8.536], [7.415, 3.297, 11.667], [5.118, 6.453, 13.573], [10.417, 3.417, 6.592], [4.815, 8.59, 6.586], [8.431, 9.744, 11.841], [9.85, 0.458, 8.625], [2.186, 2.355, 12.392], [5.053, 2.271, 15.647], [0.65, 0.402, 13.238], [1.826, 7.194, 10.891], [3.967, 4.629, 5.319], [7.546, 1.38, 7.889], [0.984, 8.976, 9.191], [7.184, 0.965, 13.813], [3.644, 0.997, 6.801], [3.87, 9.921, 6.371], [9.304, 4.615, 6.362], [4.636, 3.271, 11.72], [1.226, 3.705, 5.61], [9.048, 5.791, 9.635], [8.978, 3.679, 11.892], [8.76, 9.914, 6.543], [3.258, 1.998, 5.554], [0.152, 10.208, 9.82], [8.442, 0.334, 13.01], [5.96, 2.086, 9.914], [6.337, 6.185, 12.518], [10.376, 5.57, 18.523], [2.073, 2.758, 8.477], [10.492, 5.049, 15.719], [3.136, 9.239, 22.859], [6.618, 6.553, 20.544], [8.411, 7.873, 20.998], [1.383, 8.124, 23.145], [1.296, 5.32, 20.626], [1.376, 7.816, 21.008], [4.923, 2.659, 20.935], [6.621, 8.052, 19.188], [8.65, 3.247, 16.76], [8.35, 0.034, 20.9], [1.449, 10.258, 17.2], [3.196, 1.291, 20.482], [3.178, 6.672, 20.59], [4.808, 7.446, 17.253], [10.134, 0.212, 24.248], [8.383, 4.309, 24.674], [4.882, 4.308, 24.681], [3.448, 2.559, 18.824], [8.385, 1.503, 24.623], [1.386, 9.563, 24.672], [1.197, 0.184, 20.332], [3.28, 5.526, 18.767], [9.985, 3.126, 19.302], [10.133, 9.239, 22.858], [8.382, 9.561, 24.674], [4.883, 6.752, 24.624], [3.135, 5.459, 24.25], [10.131, 1.462, 22.663], [3.136, 0.208, 24.25], [1.38, 6.753, 24.617], [4.8, 5.351, 20.783], [1.38, 1.504, 24.62], [10.126, 6.741, 20.51], [8.238, 4.346, 18.655], [4.743, 4.44, 17.112], [6.634, 0.21, 24.25], [3.136, 3.989, 22.859], [8.382, 2.873, 23.148], [6.69, 0.138, 18.921], [6.63, 3.99, 22.86], [3.135, 1.462, 22.668], [4.884, 9.56, 24.677], [9.92, 1.3, 20.475], [6.628, 6.713, 22.668], [4.952, 9.995, 17.094], [6.631, 9.241, 22.858], [6.74, 2.817, 18.867], [10.133, 6.711, 22.664], [8.382, 8.124, 23.148], [6.632, 5.458, 24.252], [1.51, 9.238, 18.875], [4.9, 7.873, 21.019], [8.292, 9.257, 19.282], [3.264, 0.04, 18.917], [6.143, 8.798, 16.108], [1.386, 4.311, 24.674], [3.135, 6.712, 22.666], [4.887, 1.503, 24.626], [1.727, 7.428, 17.304], [8.385, 6.75, 24.618], [4.943, 4.004, 19.256], [4.945, 9.295, 19.242], [10.135, 3.987, 22.858], [4.884, 8.122, 23.149], [1.385, 2.873, 23.146], [10.134, 5.459, 24.247], [10.114, 8.228, 19.027], [6.688, 1.397, 20.54], [3.194, 8.158, 19.249], [4.883, 2.872, 23.15], [6.632, 1.464, 22.666], [2.117, 1.327, 15.296], [5.79, 3.964, 15.618], [7.764, 2.285, 14.616], [10.023, 2.442, 11.984], [3.483, 1.143, 16.971], [4.739, 5.028, 14.338], [9.567, 3.274, 15.019], [6.473, 5.309, 18.946], [9.368, 0.49, 18.653], [3.303, 6.361, 16.98], [6.701, 10.442, 14.979], [1.234, 3.924, 19.317], [7.861, 9.133, 17.078], [6.067, 1.359, 12.686], [7.98, 0.941, 16.986], [8.512, 5.431, 20.378], [0.858, 10.44, 15.199], [5.571, 7.583, 14.607], [4.923, 0.127, 20.772], [9.968, 6.508, 16.84], [1.502, 2.68, 20.866], [8.224, 5.876, 17.208], [8.312, 2.573, 21.062]]}, "structure_after_r2SCAN": {"cell_angstrom": [10.5, 10.5, 30.0], "elements": "O Si O Si O O O Si O O Si Si O O Si Si O Si O Si O O O O O O Si O O Si Si O Si O O O O O O O O O Si O Si Si Si Si O O O O O O O O Si Si O O O O Si Si O O Si O O O O Si O O Hf O Hf O O O O O O O Hf Hf O Hf O O O O O O O O O O O Hf O Hf O O O Hf Hf O Hf O Hf O O O O Hf O O O O O Hf Hf Hf O Hf O Hf O O O O O Hf Hf O Hf Hf Hf O Hf O Hf O O Te O O Dy O Te O O Te O Te O O Dy O Te O O Te O O O", "tags": "10011010111001110001011000111001110010000001100101111000100010110011111012112111111111122212211122222221211122212221212122211111222121122221112211111111111111111111111", "positions_angstrom": [[7.425, 10.256, 10.654], [8.084, 5.656, 6.747], [2.458, 1.23, 7.943], [0.828, 1.542, 12.038], [4.097, 6.211, 10.102], [4.621, 7.228, 5.652], [2.575, 3.107, 9.942], [8.967, 0.831, 7.331], [3.826, 7.086, 12.626], [6.072, 8.073, 10.631], [3.016, 3.425, 11.46], [7.81, 8.662, 6.948], [7.625, 8.585, 8.581], [8.294, 6.686, 10.711], [3.088, 6.374, 11.374], [6.629, 9.243, 9.668], [8.011, 5.58, 8.375], [2.859, 3.557, 5.914], [8.404, 7.239, 6.42], [7.137, 7.304, 11.604], [5.014, 1.647, 7.389], [7.9, 8.418, 12.511], [8.989, 4.524, 13.284], [6.356, 9.006, 6.316], [0.539, 3.223, 8.111], [4.599, 8.04, 8.115], [5.997, 2.548, 11.424], [9.437, 4.479, 10.483], [9.704, 1.11, 15.579], [5.016, 5.669, 6.066], [3.93, 6.607, 8.541], [9.806, 9.557, 11.024], [1.235, 7.396, 9.366], [2.573, 4.925, 11.846], [9.648, 1.973, 6.382], [4.716, 5.544, 7.644], [1.039, 0.867, 10.556], [10.43, 6.488, 9.099], [6.643, 5.344, 5.982], [5.637, 10.237, 8.905], [2.336, 6.854, 8.299], [2.965, 3.714, 7.525], [6.07, 1.26, 8.536], [7.386, 3.354, 11.604], [5.121, 6.643, 13.505], [10.417, 3.417, 6.592], [4.815, 8.59, 6.586], [8.439, 9.789, 11.828], [9.85, 0.458, 8.625], [2.155, 2.415, 12.365], [5.004, 2.492, 15.544], [0.619, 0.416, 13.144], [1.805, 7.218, 10.881], [3.967, 4.629, 5.319], [7.546, 1.38, 7.889], [0.984, 8.976, 9.191], [7.138, 1.072, 13.728], [3.644, 0.997, 6.801], [3.87, 9.921, 6.371], [9.304, 4.615, 6.362], [4.617, 3.356, 11.681], [1.226, 3.705, 5.61], [9.051, 5.797, 9.619], [8.948, 3.723, 11.832], [8.76, 9.914, 6.543], [3.258, 1.998, 5.554], [0.165, 10.222, 9.81], [8.405, 0.394, 12.981], [5.923, 2.127, 9.872], [6.342, 6.238, 12.503], [10.138, 5.984, 18.296], [2.073, 2.758, 8.477], [10.387, 5.299, 15.579], [2.963, 9.728, 22.63], [6.449, 6.973, 20.314], [8.214, 8.318, 20.766], [1.211, 8.614, 22.915], [1.118, 5.773, 20.37], [1.221, 8.29, 20.754], [4.755, 3.131, 20.724], [6.416, 8.43, 18.911], [8.549, 3.533, 16.59], [8.167, 0.487, 20.707], [1.317, 10.588, 17.104], [3.026, 1.743, 20.286], [3.018, 7.078, 20.36], [4.564, 7.619, 16.916], [9.962, 0.701, 24.018], [8.21, 4.799, 24.444], [4.709, 4.798, 24.451], [3.273, 2.94, 18.617], [8.213, 1.993, 24.393], [1.213, 10.053, 24.442], [1.024, 0.654, 20.148], [3.117, 5.867, 18.562], [9.833, 3.561, 19.111], [9.96, 9.729, 22.629], [8.21, 10.051, 24.444], [4.711, 7.241, 24.394], [2.962, 5.948, 24.02], [9.958, 1.951, 22.433], [2.963, 0.698, 24.021], [1.208, 7.242, 24.387], [4.643, 5.808, 20.569], [1.207, 1.994, 24.39], [9.944, 7.178, 20.283], [8.064, 4.722, 18.454], [4.577, 4.687, 16.925], [6.461, 0.699, 24.02], [2.964, 4.479, 22.629], [8.209, 3.363, 22.918], [6.49, 0.534, 18.736], [6.457, 4.48, 22.63], [2.963, 1.952, 22.438], [4.712, 10.05, 24.447], [9.728, 1.731, 20.255], [6.456, 7.202, 22.438], [4.778, 10.214, 16.951], [6.459, 9.73, 22.628], [6.559, 3.211, 18.629], [9.961, 7.201, 22.434], [8.21, 8.614, 22.918], [6.46, 5.948, 24.022], [1.372, 9.611, 18.796], [4.736, 8.336, 20.807], [8.117, 9.672, 19.072], [3.113, 0.419, 18.794], [6.02, 8.975, 16.075], [1.214, 4.8, 24.444], [2.962, 7.202, 22.436], [4.714, 1.992, 24.396], [1.528, 7.699, 17.121], [8.212, 7.24, 24.388], [4.769, 4.412, 19.041], [4.785, 9.737, 19.138], [9.962, 4.477, 22.629], [4.711, 8.612, 22.919], [1.213, 3.363, 22.916], [9.962, 5.948, 24.017], [9.948, 8.665, 18.845], [6.516, 1.84, 20.324], [3.077, 8.508, 18.984], [4.71, 3.362, 22.921], [6.46, 1.954, 22.436], [2.006, 1.491, 15.131], [5.7, 4.194, 15.522], [7.711, 2.415, 14.506], [9.99, 2.491, 11.993], [3.364, 1.427, 16.795], [4.657, 5.253, 14.279], [9.521, 3.477, 14.913], [6.313, 5.702, 18.736], [9.161, 0.924, 18.467], [3.036, 6.603, 16.738], [6.598, 10.614, 14.91], [1.065, 4.349, 19.082], [7.768, 9.465, 16.96], [6.024, 1.413, 12.595], [7.789, 1.253, 16.735], [8.334, 5.881, 20.149], [0.74, 10.615, 15.129], [5.625, 7.81, 14.465], [4.766, 0.603, 20.631], [9.783, 6.805, 16.562], [1.371, 3.175, 20.641], [8.029, 6.184, 16.908], [8.125, 3.053, 20.816]]}, "notes_on_the_results": {"known_limit": "Where our DFT code holds a lanthanide's 4f shell in the core, it uses pslibrary's PAW files with an added f projector. That projector was set by agreement with VASP, so a repeat in VASP isn't wholly independent. "}, "run_times": ["melt and quench of 2 cells with the learned potential PET-MAD, 64 runs (167 atoms): 2,079 to 9,464 s each on 4 vCPUs (AMD EPYC, Intel Xeon).", "r²SCAN relaxation in our DFT code, 127 runs (167 atoms): 166 to 764 s each on 16 vCPUs (AMD EPYC, Intel Xeon).", "HSE06 single point in our DFT code, 4 runs (167 atoms): 463 to 773 s each on 16 vCPUs (AMD EPYC)."]}